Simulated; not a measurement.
{"property": "hyperfine couplings of a paramagnetic defect, as ESR and ENDOR would see them", "host": "α-Al₂O₃", "formula": "Al2O3", "defect": "Ge on a site of Al next to Ge on a site of Al", "symbol": "Ge_Al–Ge_Al", "charge": 1, "spin_S": "1/2", "method": "Every coupling is calculated by DFT, and not measured, in the plane-wave PAW program VASP 6.6.1 (a patched build), with the tensors as in Szász, Hornos, Marsman and Gali (Phys. Rev. B 88, 075202). Each is under its method's name: the screened hybrid HSE06; DD-PBE0, an unscreened hybrid with a share of 1/ε∞ = 0.322 of exact exchange (with ε∞ from r²SCAN in our DFT code); the meta-GGA r²SCAN; or the GGA PBEsol. With less exact exchange a trapped carrier tends to spread further. The cell has 190 sites, on r²SCAN's lattice from our DFT code, with the Γ point alone, a cutoff of 400 eV and the PAW files Al_GW, Ge_d_GW and O. The starting structure and the spin came from an earlier search over sites, shapes and spins, in r²SCAN and HSE06 in our DFT code. HSE06 relaxed it at that spin, aiming at forces under 0.05 eV/Å. Each method was then made self-consistent at that one structure and spin, from HSE06's orbitals. The contact term includes VASP's perturbative term for the core's polarisation at O, which VASP finds with a GGA's potential in every method. It leaves out the frozen core's polarisation at Al and Ge. The calculation is scalar-relativistic, with no spin–orbit coupling, and so has no g shift and no orbital term. It has no vibrations either. Nuclear spins, moments and abundances are from EasySpin's table, after Stone (IAEA INDC(NDS)-0658 and 0650).", "lab_check": "For nuclei other than transition-metal guests' own, the method passed its check against 73 measured couplings of 45 centres: HSE06's median error in a coupling's size was 7%, with 65 within 30%. DD-PBE0's was 7%, r²SCAN's 10% and PBEsol's 19%. HSE06's median error in 16 measured quadrupole couplings' sizes was 8%, and 58 of 71 centres had the point group of their source's model. Signs weren't checked, and many of the measured values were read from abstracts or from others' tables. Another 8 measured centres have no finished calculation.", "known_error": "In tests in HSE06 on a few centres, the largest coupling of the atom with the most spin changed by up to 7% in a cell twice as large (5 centres, in SiC, AlN, Si₃N₄ and HfO₂), by up to 3% with a higher cutoff and finer grids (9 centres), and by under 1% when relaxed further (10). In the first two of those tests, weaker couplings changed by up to 11% and 6%. All of those were at the Γ point. For five more centres in smaller cells of InGaZnO₄, In₂O₃ and ZnO, three of them at a mean-value point, the higher cutoff and finer grids changed none by over 4%. In narrower gaps the spin reaches further, and the errors are larger: for Se⁺ in Si, in PBEsol, 512 sites on a mesh changed the nearest Si's coupling by about 20%, and a weaker one by over a factor of two. Each PAW file was tested on a few small radicals or free ions, against all-electron X2C in PySCF in the same functional, with the coupling's operator by our own code. Each isotope below has VASP's error in a for the worst test with s-like spin, and for the worst with pure p or d spin, whose a comes from polarisation alone, where there was such a test. Those errors are percentages of the all-electron HSE06 value, and a positive one lies on the side away from zero. With p or d spin, much of r²SCAN's and PBEsol's difference from HSE06 in a is this error in the core's treatment, so b and the atoms' spins compare the functionals more fairly. The field gradients weren't tested in that way. Quadrupole couplings of B, Zn, Ga, Ge and In may be somewhat off. Searching 61 defects again, with three times the random moves, found a lower state at 7 of their 183 stable charges (4%).", "definitions": "Couplings are for H = S·A·I, with the state's whole spin S, and include the sign of the isotope's magnetic moment. The isotropic part a is the contact term. The axial part b is half of the dipolar principal value of largest size, so an axial tensor has a + 2b along its axis and a − b across it. At g = 2, 28.0 MHz splits a line by 1 mT. Vzz is the electric field gradient's principal value of largest size, and η is |Vxx − Vyy|/|Vzz|. In the methods other than HSE06, b and Vzz are from the principal values whose axes lie nearest to HSE06's. An atom's spin is the net spin, in electrons, of all the space that is nearer to it than to any other atom, so a vacancy's is shared among its neighbours. The parts by angular momentum are those within its PAW sphere, which misses much of a diffuse orbital and can take in some of a neighbour's. Places are in Å from the defect's middle. They and the axes are in the Cartesian frame of the primitive cell below. A small v is a vacancy.", "notes": ["In the search this charge was never the lowest, at any Fermi level in the gap, so it would be seen only out of equilibrium, as after light or irradiation.", "The quadrupole coupling of Al may be somewhat too small, through its PAW file."], "structure_in_HSE06": {"in_words": "One Ge lies on a 6-fold site of Al, with 6 O at 1.89 to 2.25 Å. One Ge lies on a 6-fold site of Al, with 6 O at 1.87 to 1.94 Å. Those two atoms are 2.84 Å apart.", "atoms_as_element_x_y_z_spin": ["Ge 0.00 0.00 1.42 0.41", "Ge 0.00 0.00 -1.42 0.00", "O -0.91 1.37 -2.31 0.00", "O -0.73 -1.47 -2.31 0.00", "O 1.64 0.10 -2.31 0.00", "O 1.77 -0.11 2.08 0.11", "O -0.98 -1.48 2.08 0.11", "O -0.79 1.59 2.08 0.11", "O -1.53 -0.02 -0.23 0.07", "O 0.75 1.33 -0.23 0.07", "O 0.78 -1.31 -0.23 0.07"]}, "spin_on_all_atoms_by_element": {"HSE06": {"Al": 0.02, "Ge": 0.41, "O": 0.58}, "DD-PBE0": {"Al": 0.01, "Ge": 0.41, "O": 0.58}, "r²SCAN": {"Al": 0.02, "Ge": 0.41, "O": 0.58}, "PBEsol": {"Al": 0.03, "Ge": 0.38, "O": 0.6}}, "isotopes": {"⁷³Ge": {"I": "9/2", "γ/2π_MHz/T": -1.49, "Q_barn": -0.19, "natural_abundance_percent": 7.73, "tests_on_radicals": {"with s-like spin": {"all_electron_a_in_HSE06_MHz": -209, "VASP's_error_percent": {"HSE06": -3, "r²SCAN": -4, "PBEsol": 0}}, "with pure p spin": {"all_electron_a_in_HSE06_MHz": -60.2, "VASP's_error_percent": {"HSE06": -12, "r²SCAN": -18, "PBEsol": 1}}, "VASP's_error_in_b_in_HSE06_percent": -1}}, "¹⁷O": {"I": "5/2", "γ/2π_MHz/T": -5.774, "Q_barn": -0.0256, "natural_abundance_percent": 0.038, "tests_on_radicals": {"with s-like spin": {"all_electron_a_in_HSE06_MHz": -275, "VASP's_error_percent": {"HSE06": 3, "r²SCAN": 15, "PBEsol": 6}}, "with pure p spin": {"all_electron_a_in_HSE06_MHz": -58.8, "VASP's_error_percent": {"HSE06": 5, "r²SCAN": 69, "PBEsol": 19}}, "VASP's_error_in_b_in_HSE06_percent": 2}}, "²⁷Al": {"I": "5/2", "γ/2π_MHz/T": 11.103, "Q_barn": 0.1466, "natural_abundance_percent": 100.0, "tests_on_radicals": {"with s-like spin": {"all_electron_a_in_HSE06_MHz": 640, "VASP's_error_percent": {"HSE06": -1, "r²SCAN": -5, "PBEsol": 0}}, "with pure p spin": {"all_electron_a_in_HSE06_MHz": -118, "VASP's_error_percent": {"HSE06": 4, "r²SCAN": 11, "PBEsol": -4}}, "VASP's_error_in_b_in_HSE06_percent": 0}}}, "about_the_shells": "No symmetry was imposed on the runs. The approximate point group has those of the crystal's operations that keep the nearby atoms within 0.07 Å (0.2 Å in a flexible network, if its bonds match), and the main spins and their couplings within 15%, in HSE06 or on a mesh if one was run. Spins and tensors are averaged over it, since the supercell and its k-point often have less symmetry than the defect. Where they split like nuclei by more than that, the group found is too low. A shell is the nuclei of one element that lie about as far from the defect's middle and whose principal values match within about 5% of the largest, by symmetry or by chance. Its values are their mean, and its place, neighbours and axis are those of one of them. Only the defect's own atoms, those with the most spin and the most strongly coupled are given, and none that lies nearly as close to the defect's image in the next cell. The values are for one frozen structure, whose spin can be gathered on fewer atoms than ESR finds. A real centre that hops or tunnels between like distortions shows their average, and one on another of the host's sites may differ.", "approximate_point_group": "C3", "shells": [{"nucleus": "⁷³Ge", "count": 1, "role": "the defect's own and the one with the most spin in HSE06", "place_Å": "0.00 0.00 1.42", "neighbours": "3 O at 1.89 Å", "spin_on_each_atom": {"HSE06": 0.407, "DD-PBE0": 0.411, "r²SCAN": 0.407, "PBEsol": 0.377}, "spin_in_its_sphere_in_HSE06": {"s": 0.408, "p": 0.023, "d": 0.001}, "isotropic_a_MHz": {"HSE06": -1560, "DD-PBE0": -1598, "r²SCAN": -1524, "PBEsol": -1415}, "axial_b_MHz": {"HSE06": -3.91, "DD-PBE0": -4.18, "r²SCAN": -4.06, "PBEsol": -2.89}, "principal_values_in_HSE06_MHz": [-1568, -1556, -1556], "quadrupole_coupling_eQVzz/h_MHz": {"HSE06": -21.3, "DD-PBE0": -21.2, "r²SCAN": -18.4, "PBEsol": -21.7}, "η_in_HSE06": 0.0}, {"nucleus": "⁷³Ge", "count": 1, "role": "the defect's own", "place_Å": "0.00 0.00 -1.42", "from_the_nearest_atom_with_the_most_spin_Å": 2.84, "neighbours": "6 O at 1.87 to 1.94 Å", "spin_on_each_atom": {"HSE06": -0.001, "DD-PBE0": -0.002, "r²SCAN": -0.002, "PBEsol": -0.001}, "spin_in_its_sphere_in_HSE06": {"p": -0.001, "d": -0.001}, "isotropic_a_MHz": {"HSE06": 0.24, "DD-PBE0": 0.12, "r²SCAN": 0.38, "PBEsol": 1.12}, "axial_b_MHz": {"HSE06": -0.13, "DD-PBE0": -0.13, "r²SCAN": -0.12, "PBEsol": -0.14}, "principal_values_in_HSE06_MHz": [0.37, 0.37, -0.02], "axis_of_b_in_HSE06": "0.00 0.00 1.00", "quadrupole_coupling_eQVzz/h_MHz": {"HSE06": -7.13, "DD-PBE0": -7.38, "r²SCAN": -6.52, "PBEsol": -6.2}, "η_in_HSE06": 0.0}, {"nucleus": "¹⁷O", "count": 3, "place_Å": "-0.79 1.59 2.07", "from_the_nearest_atom_with_the_most_spin_Å": 1.89, "neighbours": "3 Al at 1.85 to 2.00 Å and 1 Ge at 1.89 Å", "spin_on_each_atom": {"HSE06": 0.11, "DD-PBE0": 0.11, "r²SCAN": 0.108, "PBEsol": 0.11}, "spin_in_its_sphere_in_HSE06": {"s": 0.014, "p": 0.088}, "isotropic_a_MHz": {"HSE06": -125, "DD-PBE0": -128, "r²SCAN": -125, "PBEsol": -117}, "core's_part_of_a_in_HSE06_MHz": 13.6, "axial_b_MHz": {"HSE06": -18.8, "DD-PBE0": -19.1, "r²SCAN": -18.6, "PBEsol": -17.9}, "principal_values_in_HSE06_MHz": [-163, -106, -106], "axis_of_b_in_HSE06": "-0.41 0.86 0.32", "quadrupole_coupling_eQVzz/h_MHz": {"HSE06": 2.78, "DD-PBE0": 2.78, "r²SCAN": 2.71, "PBEsol": 2.64}, "η_in_HSE06": 0.98}, {"nucleus": "¹⁷O", "count": 3, "place_Å": "-1.53 -0.02 -0.23", "from_the_nearest_atom_with_the_most_spin_Å": 2.25, "neighbours": "2 Al at 1.85 to 1.88 Å and 1 Ge at 1.93 Å", "spin_on_each_atom": {"HSE06": 0.07, "DD-PBE0": 0.07, "r²SCAN": 0.071, "PBEsol": 0.071}, "spin_in_its_sphere_in_HSE06": {"s": 0.007, "p": 0.051}, "isotropic_a_MHz": {"HSE06": -57.9, "DD-PBE0": -60.1, "r²SCAN": -61.4, "PBEsol": -50.2}, "core's_part_of_a_in_HSE06_MHz": 8.32, "axial_b_MHz": {"HSE06": -11.1, "DD-PBE0": -11.3, "r²SCAN": -11.3, "PBEsol": -10.8}, "principal_values_in_HSE06_MHz": [-80.1, -46.9, -46.6], "axis_of_b_in_HSE06": "0.60 0.12 0.79", "quadrupole_coupling_eQVzz/h_MHz": {"HSE06": 3.27, "DD-PBE0": 3.3, "r²SCAN": 3.1, "PBEsol": 3.01}, "η_in_HSE06": 0.91}, {"nucleus": "²⁷Al", "count": 3, "place_Å": "-2.43 1.40 -1.00", "from_the_nearest_atom_with_the_most_spin_Å": 3.7, "neighbours": "6 O at 1.83 to 2.01 Å", "spin_on_each_atom": {"HSE06": 0.002, "DD-PBE0": 0.002, "r²SCAN": 0.002, "PBEsol": 0.003}, "spin_in_its_sphere_in_HSE06": {"s": 0.001, "p": 0.001, "d": 0.001}, "isotropic_a_MHz": {"HSE06": 5.64, "DD-PBE0": 5.26, "r²SCAN": 5.78, "PBEsol": 7.04}, "axial_b_MHz": {"HSE06": 0.62, "DD-PBE0": 0.62, "r²SCAN": 0.61, "PBEsol": 0.61}, "principal_values_in_HSE06_MHz": [6.88, 5.22, 4.82], "axis_of_b_in_HSE06": "-0.45 0.84 -0.29", "quadrupole_coupling_eQVzz/h_MHz": {"HSE06": 2.69, "DD-PBE0": 2.73, "r²SCAN": 2.56, "PBEsol": 2.56}, "η_in_HSE06": 0.57}, {"nucleus": "²⁷Al", "count": 3, "place_Å": "-0.01 2.78 3.38", "from_the_nearest_atom_with_the_most_spin_Å": 3.4, "neighbours": "6 O at 1.83 to 2.00 Å", "spin_on_each_atom": {"HSE06": 0.002, "DD-PBE0": 0.002, "r²SCAN": 0.002, "PBEsol": 0.003}, "spin_in_its_sphere_in_HSE06": {"p": 0.001, "d": 0.001}, "isotropic_a_MHz": {"HSE06": 4.53, "DD-PBE0": 4.09, "r²SCAN": 4.67, "PBEsol": 6.34}, "axial_b_MHz": {"HSE06": 0.8, "DD-PBE0": 0.79, "r²SCAN": 0.78, "PBEsol": 0.81}, "principal_values_in_HSE06_MHz": [6.13, 3.88, 3.57], "axis_of_b_in_HSE06": "0.44 0.58 0.68", "quadrupole_coupling_eQVzz/h_MHz": {"HSE06": -2.98, "DD-PBE0": -3.01, "r²SCAN": -2.86, "PBEsol": -2.88}, "η_in_HSE06": 0.92}, {"nucleus": "¹⁷O", "count": 3, "place_Å": "3.86 -1.39 2.02", "from_the_nearest_atom_with_the_most_spin_Å": 4.14, "neighbours": "4 Al at 1.85 to 1.98 Å", "spin_on_each_atom": {"HSE06": 0.004, "DD-PBE0": 0.004, "r²SCAN": 0.005, "PBEsol": 0.005}, "spin_in_its_sphere_in_HSE06": {"p": 0.003}, "isotropic_a_MHz": {"HSE06": -4.39, "DD-PBE0": -4.19, "r²SCAN": -4.8, "PBEsol": -5.51}, "core's_part_of_a_in_HSE06_MHz": 0.42, "axial_b_MHz": {"HSE06": -0.71, "DD-PBE0": -0.69, "r²SCAN": -0.76, "PBEsol": -0.81}, "principal_values_in_HSE06_MHz": [-5.81, -3.73, -3.63], "axis_of_b_in_HSE06": "0.79 -0.58 -0.19", "quadrupole_coupling_eQVzz/h_MHz": {"HSE06": 2.24, "DD-PBE0": 2.24, "r²SCAN": 2.12, "PBEsol": 2.09}, "η_in_HSE06": 0.71}, {"nucleus": "¹⁷O", "count": 3, "place_Å": "-1.66 2.64 4.22", "from_the_nearest_atom_with_the_most_spin_Å": 4.19, "neighbours": "4 Al at 1.85 to 1.97 Å", "spin_on_each_atom": {"HSE06": 0.003, "DD-PBE0": 0.003, "r²SCAN": 0.004, "PBEsol": 0.004}, "spin_in_its_sphere_in_HSE06": {"p": 0.002}, "isotropic_a_MHz": {"HSE06": -4.12, "DD-PBE0": -3.94, "r²SCAN": -4.43, "PBEsol": -4.96}, "core's_part_of_a_in_HSE06_MHz": 0.32, "axial_b_MHz": {"HSE06": -0.59, "DD-PBE0": -0.58, "r²SCAN": -0.62, "PBEsol": -0.64}, "principal_values_in_HSE06_MHz": [-5.3, -3.55, -3.5], "axis_of_b_in_HSE06": "-0.26 0.36 0.90", "quadrupole_coupling_eQVzz/h_MHz": {"HSE06": 2.24, "DD-PBE0": 2.24, "r²SCAN": 2.12, "PBEsol": 2.09}, "η_in_HSE06": 0.28}], "agreement_between_methods": {"about": "Each is against HSE06. The overlap is 1 − Σ|s − s′|/Σ(|s| + |s′|) over all atoms, and is 1 where their spins are the same. The counts and the mean are over the shells above that have a principal value of 5 MHz or more in HSE06, and the mean is of the changes' sizes, in the principal value whose axis lies nearest to that of HSE06's largest.", "DD-PBE0": {"overlap_of_the_atoms'_spins": 0.99, "shells_with_the_same_sign_of_a": "7 of 7", "same_strongest_shell": true, "mean_change_in_the_largest_principal_value_percent": 4}, "r²SCAN": {"overlap_of_the_atoms'_spins": 0.99, "shells_with_the_same_sign_of_a": "7 of 7", "same_strongest_shell": true, "mean_change_in_the_largest_principal_value_percent": 4}, "PBEsol": {"overlap_of_the_atoms'_spins": 0.97, "shells_with_the_same_sign_of_a": "7 of 7", "same_strongest_shell": true, "mean_change_in_the_largest_principal_value_percent": 17}}, "host_crystal": {"space_group": "R-3c", "primitive_cell_Å": ["-4.7596 0.0000 0.0000", "2.3798 -4.1219 0.0000", "-2.3798 1.3740 4.3321"], "supercell_matrix": [[-2, -3, -1], [0, 2, -1], [3, 0, -1]], "nearest_image_Å": 12.7}, "run_times": ["a rough start in PBEsol or PBEsol+U, an HSE06 relaxation, and the couplings in HSE06 and then in the three other methods, in VASP (190 atoms): 5,337 s on 16 vCPUs (AMD EPYC)."]}